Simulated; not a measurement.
{"material": "amorphous Sb₈Te₇₄Se₁₈", "family": "selector and phase-change alloys", "design": {"base": "Te", "second": "Se", "second_percent": 18, "third": "Sb", "third_percent": 8, "fourth": null, "fourth_percent": 0}, "nominal_atomic_percent": {"Sb": 8.0, "Se": 18.0, "Te": 74.0}, "method": "A learned potential (a NEP) cooled 6 melts of about 100 atoms (starting temperature 1200 K) at 0.7 K/ps, under 0.3 GPa, and another, PET-MAD, annealed them. r²SCAN+rVV10 then relaxed each glass's atoms and volume at 0 K. The melts were cooled under a load, which was chosen to bring six trial glasses near their measured densities. So fast a quench leaves more disorder than a real glass has, and the composition may really crystallise or unmix. VASP then calculated the cells in r²SCAN+rVV10 at one k-point, without spin. A cell counts as relaxed if no force is over 0.15 eV/Å. A learned potential proposes how the ions follow a strain or a field, and directions in which it slides are pinned. That can leave one cell's modulus a fifth too high. The moduli are Voigt's averages, an upper bound. Neighbours are counted within 0.4 Å of the sum of their covalent radii but not across four-membered rings, and their means are over the atoms. The mean bond length averages each kind of bond's median. The formation energy is from the elements' crystals and molecules, whose runs had their own cutoff and k-meshes, with no correction. The electrons' responses are plain r²SCAN's. The spectrum is of independent electrons on a finer mesh, with the empty bands raised by HSE06's shift. Tauc's line is fitted where α is 100,000 to 400,000 per cm. The index is at 1550 nm, from that spectrum alone. The index leaves out the defects' absorption, below the Tauc gap or under 0.25 eV in r²SCAN. A nearly gapless cell's index can be a fifth from the others'.", "check_against_measurements": {"summary": "Against measurements on chalcogenide films and glasses, this method's mean error, and its root-mean-square error in a change, were: density 3% low and 4% (32 cases, and 1 with no value); Young's modulus 14% low and 20% (32 cases); index 7% high and 11% (18 cases); dielectric constant κ 4% high and 24% (8 cases, and 2 with no value); Tauc gap 22% low and 29% (27 cases). Over amorphous materials of all sorts, they were 1% high and 2% for 50 bond lengths, and 1% high and 13% for 53 coordination numbers. Between like materials the Tauc gap did no better than predicting no change. There were too few cases to judge dielectric constant κ. No formation energy or thermal conductivity was compared.", "properties": {"density": {"bar": "met", "least_change_taken_as_resolved": "10%"}, "Young's modulus": {"bar": "missed, with an error in a change of 20%, against a bar of 13% and 44% for predicting no change", "least_change_taken_as_resolved": "22%"}, "refractive index": {"bar": "missed, with an error in a change of 11%, against a bar of 3.5% and 22% for predicting no change", "least_change_taken_as_resolved": "13%"}, "mean bond length": {"bar": "missed, with an error in a change of 2.7% among films, against a bar of 2% and 22% for predicting no change", "least_change_taken_as_resolved": "4%"}, "mean coordination number": {"bar": "missed, with an error in a change of 13% (15% among films), against a bar of 10% and 69% for predicting no change", "least_change_taken_as_resolved": "17%"}}, "failed": {"Tauc gap, between like materials": "an error in a change of 29%, against a bar of 9% and 24% for predicting no change"}}, "density_g_per_cm3": {"mean": 5.648, "standard_error": 0.027, "cells": 6}, "youngs_modulus_gpa": {"mean": 19.647, "standard_error": 0.892, "cells": 5}, "refractive_index": {"mean": 4.761, "standard_error": 0.042, "cells": 4}, "mean_coordination": {"mean": 2.323, "standard_error": 0.028, "cells": 6}, "mean_bond_length_angstrom": {"mean": 2.785, "standard_error": 0.004, "cells": 6}, "formation_energy_ev_per_atom": {"mean": 0.076, "standard_error": 0.004, "cells": 6}, "reuss_lower_bound_on_youngs_modulus_gpa": 17.555, "neighbours": {"Sb": {"Se": {"number": 2.104, "median_distance_angstrom": 2.644}, "Te": {"number": 1.188, "median_distance_angstrom": 2.925}}, "Se": {"Sb": {"number": 0.935, "median_distance_angstrom": 2.644}, "Se": {"number": 0.037, "median_distance_angstrom": 2.37}, "Te": {"number": 1.111, "median_distance_angstrom": 2.608}}, "Te": {"Sb": {"number": 0.128, "median_distance_angstrom": 2.925}, "Se": {"number": 0.27, "median_distance_angstrom": 2.608}, "Te": {"number": 1.878, "median_distance_angstrom": 2.854}}}, "notes_on_the_results": {"remarks": ["Cell 1 gave no response to a field. Its gap in r²SCAN is under 0.25 eV, which is too narrow for a finite field.", "Cell 2 gave no response to a field. Its gap in r²SCAN is under 0.25 eV, which is too narrow for a finite field.", "Cell 3 gave no response to a field. Its gap in r²SCAN is under 0.25 eV, which is too narrow for a finite field.", "Cell 4 gave no response to a field. Its gap in r²SCAN is under 0.25 eV, which is too narrow for a finite field.", "Cell 5 gave no elastic constants. The learned potential, which proposes the ions' moves, kept sliding into other minima.", "HSE06's highest filled and lowest empty levels at Γ, which may be a defect's, lie 0.30, 0.43, 0.28, 0.25 eV apart in the cells. It puts the six levels on each side of the gap 0.23 eV further apart, on average, than r²SCAN does.", "No Tauc gap is given, since the fitted line ends below the cells' lowest transitions.", "The cells' own indices are 4.696, 4.904, 4.797, 4.742, and those cells' mean density is 5.680 g/cm³.", "These cells' mean spectrum absorbs at the index's wavelength (α is about 100,000 cm⁻¹), so that figure is the real part."]}, "run_times": ["melt and quench on a learned NEP in LAMMPS, and an anneal on PET-MAD-S 1.6, 6 runs (100 atoms): 628 to 1,222 s each on 4 vCPUs (AMD EPYC, Intel Xeon).", "r²SCAN+rVV10 relaxation in VASP, 6 runs (100 atoms): 1,435 to 3,325 s each on 16 vCPUs (AMD EPYC, Intel Xeon).", "a step, with no result, 4 runs: 62 to 186 s each on 16 vCPUs (AMD EPYC, Intel Xeon).", "r²SCAN+rVV10 elastic constants in VASP, 5 runs (100 atoms): 1,163 to 2,379 s each on 16 vCPUs (AMD EPYC, Intel Xeon).", "HSE06 levels in VASP, 4 runs (100 atoms): 240 to 298 s each on 16 vCPUs (AMD EPYC, Intel Xeon).", "r²SCAN optical spectrum in VASP, 4 runs (100 atoms): 759 to 1,374 s each on 16 vCPUs (AMD EPYC).", "r²SCAN+rVV10 elastic constants in VASP, with no result: 264 s on 16 vCPUs (Intel Xeon)."]}